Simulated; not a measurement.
{"formula": "La3Rh4Bi2Sb2", "space_group": "P-3m1", "property": "orbital make-up of the electronic states", "method": {"name": "r²SCAN, with Löwdin's projections of the states", "program": "our DFT code", "known_error": "In our tests on 61 crystals, our DFT code and VASP agreed within 0.05 eV on a centre and 1 point on a share nine times in ten, but another choice of orbitals often changes a share by 10 to 60% of itself, and typically moves a centre by 0.1 eV, or by 0.3 for an early metal's d and 0.7 for a metal's p."}, "notes": ["Our DFT code projects the states on free atoms' orbitals, made orthogonal by Löwdin's method, and our own script averages over energy, so counts and shares are approximate.", "A shell's centre is the mean energy of the middle 80% of its filled states, over all its element's atoms, and its marks are the means around their 10% and 90% points. Its count includes its share of the bonds, so a formally empty shell has one too.", "Energies are from the Fermi level, and states are counted down to −12 eV, or −17 for La 5d, Bi 6s, Bi 6p, Sb 5s and Sb 5p. A shell may have gaps between its marks, so its centre is a mean and needn't be a level. Weight in a distant band can pull a mark far out, and the centre too.", "Densities of states are of both spins, and are converged to about 5%, except beside narrow peaks and in dips. Those at the Fermi level are averaged over about 0.1 eV, so beside a steep edge they take in its tail.", "The rest of the states lies in shells that aren't named, such as most elements' outer s, or in no orbital, as between the atoms. Most metals' empty p shells aren't projected on, so their neighbours' counts and shares take in part of that weight.", "The d shell of La is wide enough to take in part of the neighbours' states, so its weight in the filled states and at the Fermi level can be too high.", "The f shell of La is empty in the free atom, so its count is mixed in from other states, and its weight in the filled states and at the Fermi level depends much on the projection.", "These states are calculated without spin–orbit coupling, which would split Bi 6p and Sb 5p."], "values": {"filled_shells": {"La 5d": {"electrons_per_atom": 2.1, "centre_eV": -2.33, "lower_mark_eV": null, "upper_mark_eV": -0.5}, "La 4f": {"electrons_per_atom": 0.2, "centre_eV": -1.54, "lower_mark_eV": -3.7, "upper_mark_eV": -0.3}, "Rh 4d": {"electrons_per_atom": 8.5, "centre_eV": -1.96, "lower_mark_eV": -3.6, "upper_mark_eV": -0.8}, "Bi 6s": {"electrons_per_atom": 1.7, "centre_eV": -11.28, "lower_mark_eV": -12.4, "upper_mark_eV": -7.0}, "Bi 6p": {"electrons_per_atom": 3.1, "centre_eV": -3.27, "lower_mark_eV": -5.5, "upper_mark_eV": -0.6}, "Sb 5s": {"electrons_per_atom": 1.5, "centre_eV": -9.53, "lower_mark_eV": -9.8, "upper_mark_eV": -7.4}, "Sb 5p": {"electrons_per_atom": 3.5, "centre_eV": -3.0, "lower_mark_eV": -4.3, "upper_mark_eV": -0.6}}, "states_at_the_fermi_level_per_eV_per_atom": 0.49, "mean_states_per_eV_per_atom_in_ranges_from_the_fermi_level": {"−1.5 to 0 eV": 1.02, "−0.3 to 0 eV": 0.52, "0 to 0.3 eV": 0.41, "0 to 1.5 eV": 0.48}, "shares_at_the_fermi_level_percent": {"Rh 4d": 34, "Bi 6p": 22, "La 5d": 17, "Sb 5p": 12, "La 4f": 4, "Bi 6s": 1, "Sb 5s": 1, "the rest": 9}, "states_at_the_fermi_level_per_eV_per_atom_of_its_element": {"La 5d": 0.31, "La 4f": 0.07, "Rh 4d": 0.46, "Bi 6s": 0.023, "Bi 6p": 0.6, "Sb 5s": 0.021, "Sb 5p": 0.32}}, "structure": {"cell": {"a": 4.66, "c": 14.157}, "sites": [["La", "1a", 0, 0, 0], ["La", "2c", 0, 0, 0.2764], ["Rh", "2d", "1/3", "2/3", 0.1281], ["Rh", "2d", "1/3", "2/3", 0.626], ["Bi", "2d", "1/3", "2/3", 0.4311], ["Sb", "2d", "1/3", "2/3", 0.8471]], "relaxed_in": "r²SCAN", "starting_structure": "a calculated one from the Alexandria database"}, "ground_state": {"method": "r²SCAN", "program": "our DFT code", "energy_above_hull_meV_per_atom": 107, "magnetic_order": "none"}, "notes_on_the_results": {"notes": ["Part of La 5d lies far down, among the s bands, which pull its lower mark down to −6.8 eV, so that isn't given as a value.", "Within 1.5 eV of the Fermi level the density of states, per eV and atom and averaged over about 0.1 eV, is highest (1.87) at the lower end of that range. Within 1.5 eV of the Fermi level it is lowest (0.28) at +0.60 eV."]}, "run_times": {"this_property": ["Our DFT code, r²SCAN single point with density of states (11 atoms, 243 k-points, 1,280-point k-mesh for the density of states): 38 s on 16 vCPUs (Intel Xeon)."]}}